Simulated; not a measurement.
{"formula": "KTaCl2F4", "space_group": "P4_2/mcm", "property": "orbital make-up of the electronic states", "method": {"name": "r²SCAN, with Löwdin's projections of the states", "program": "our DFT code", "known_error": "In our tests on 61 crystals, our DFT code and VASP agreed within 0.05 eV on a centre and 1 point on a share nine times in ten, but another choice of orbitals often changes a share by 10 to 60% of itself, and typically moves a centre by 0.1 eV, or by 0.3 for an early metal's d and 0.7 for a metal's p."}, "notes": ["Our DFT code projects the states on free atoms' orbitals, made orthogonal by Löwdin's method, and our own script averages over energy, so counts and shares are approximate.", "A shell's centre is the mean energy of the middle 80% of its filled states, over all its element's atoms, and its marks are the means around their 10% and 90% points. Its count includes its share of the bonds, so a formally empty shell has one too.", "What a shell has below the lowest energy that is counted, as in the 2s bands of N, O and F, is left out, so its count can be short.", "Energies are from the valence-band top, and states are counted down to −12 eV, or −17 for K 3p. A shell may have gaps between its marks, so its centre is a mean and needn't be a level. Weight in a distant band can pull a mark far out, and the centre too.", "The shares of the highest filled and the lowest empty state are means over any states that are degenerate with them. Those within 0.3 eV can differ, since a flatter band nearby can outweigh that state.", "The rest of the states lies in shells that aren't named, such as most elements' outer s, or in no orbital, as between the atoms. Most metals' empty p shells aren't projected on, so their neighbours' counts and shares take in part of that weight.", "These states are calculated without spin–orbit coupling, which would split Ta 5d.", "The remaining notes are on the crystal's structure and ground state.", "The gap of a halide in r²SCAN is typically 25 to 35% too narrow, by our tests.", "With spin–orbit coupling a gap in r²SCAN is usually too narrow, so it needn't be nearer the real one than the gap without."], "values": {"filled_shells": {"K 3p": {"electrons_per_atom": 6.0, "centre_eV": -10.43, "lower_mark_eV": -10.5, "upper_mark_eV": -10.4}, "Ta 5d": {"electrons_per_atom": 2.2, "centre_eV": -3.58, "lower_mark_eV": -4.7, "upper_mark_eV": -2.3}, "Cl 3p": {"electrons_per_atom": 5.4, "centre_eV": -0.73, "lower_mark_eV": -2.9, "upper_mark_eV": -0.1}, "F 2p": {"electrons_per_atom": 5.5, "centre_eV": -2.75, "lower_mark_eV": -4.4, "upper_mark_eV": -1.5}}, "shares_within_0.3_eV_of_the_valence_band_top_percent": {"Cl 3p": 86, "F 2p": 12, "Ta 5d": 2, "the rest": 1}, "shares_within_0.3_eV_of_the_conduction_band_bottom_percent": {"Ta 5d": 72, "F 2p": 14, "Cl 3p": 10, "the rest": 5}, "shares_of_the_highest_filled_state_percent": {"Cl 3p": 85, "F 2p": 10, "Ta 5d": 4}, "shares_of_the_lowest_empty_state_percent": {"Ta 5d": 73, "F 2p": 13, "Cl 3p": 6, "the rest": 8}}, "structure": {"cell": {"a": 5.742, "c": 10.461}, "sites": [["K", "2b", 0, 0, 0.25], ["Ta", "2c", 0.5, 0.5, 0], ["Cl", "4i", 0.2083, 0.2083, 0], ["F", "8o", 0.3341, 0.3341, 0.3718]], "relaxed_in": "r²SCAN", "starting_structure": "a calculated one, made by putting other elements into a structure from the Materials Project or the Crystallography Open Database and relaxing it with the learned potential PET-OMat"}, "ground_state": {"method": "r²SCAN", "program": "our DFT code", "energy_above_hull_meV_per_atom": 18, "magnetic_order": "none"}, "notes_on_the_results": {"notes": ["The highest energy at which K 3p holds most of the states is −10.36 eV, and the next band begins 5.60 eV above that."]}, "run_times": {"this_property": ["Our DFT code, r²SCAN single point with density of states (16 atoms, 75 k-points, 600-point k-mesh for the density of states): 12 s on 16 vCPUs (AMD EPYC)."]}}